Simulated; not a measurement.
{"formula": "Ti4MnIn3", "space_group": "P4/mmm", "property": "plasma frequency and Fermi velocity", "method": {"name": "r²SCAN", "program": "The DFT code and BoltzTraP2 26.3.1", "known_error": "In our tests on 28 metals, its plasma frequencies missed the measured ones by 13% in the median and were mostly too high, most of all in the magnets Fe and FeSn, at 1.7 and 2.6 times the measured."}, "notes": ["BoltzTraP2 interpolated the bands from 544 irreducible k-points. The sums over the Fermi surface are at 300 K, without spin–orbit coupling. The plasma frequency is Drude's, unscreened. All electrons are taken to have one mean free path λ, which isn't calculated. Correlations that make electrons heavier are left out.", "These are the figures of the magnetic order that is given, and can change much with that order.", "The remaining notes are on the crystal's structure and ground state.", "r²SCAN can give a metal moments that are too large, or that the real one lacks, and can choose the wrong order."], "values": {"plasma_frequency_eV": 2.8, "rms_fermi_velocity_1e5_m_per_s": 3.02, "resistivity_times_mean_free_path_1e-16_ohm_m2": 20.3, "lowest_plasma_frequency_eV": 1.59, "highest_plasma_frequency_eV": 3.24, "resistivity_times_mean_free_path_along_best_axis_1e-16_ohm_m2": 15.5, "resistivity_times_mean_free_path_along_worst_axis_1e-16_ohm_m2": 53.6}, "structure": {"cell": {"a": 3.017, "c": 15.477}, "sites": [["Ti", "2g", 0, 0, 0.0907], ["Ti", "2g", 0, 0, 0.3635], ["Mn", "1c", 0.5, 0.5, 0], ["In", "1d", 0.5, 0.5, 0.5], ["In", "2h", 0.5, 0.5, 0.2303]], "relaxed_in": "r²SCAN", "starting_structure": "a calculated one from the Alexandria database"}, "ground_state": {"method": "r²SCAN", "program": "dft", "energy_above_hull_meV_per_atom": 49, "magnetic_order": "antiferromagnetic"}, "notes_on_the_results": {"notes": ["The plasma frequency is 3.24 eV in the ab plane and 1.59 along c, with a root mean square of 2.80. On their own k-mesh, these sums have 0.58 states per eV and atom at the Fermi level.", "The resistivity times λ is 15.5 × 10⁻¹⁶ Ω m² in the ab plane and 53.6 along c, with a harmonic mean of 20.3."]}, "run_times": {"this_property": ["r²SCAN single point with band energies, 7 runs (16 atoms, 288 k-points, spin-polarised): from 21 s (bands at 42 k-points) to 1.7 min (bands at 222 k-points) on 16 vCPUs (AMD EPYC), summing to 7.9 min.", "BoltzTraP2, band interpolation and Boltzmann transport, 4 runs (16 atoms, 26 bands): from 4 s (42 irreducible k-points) to 8 s (544 irreducible k-points) on 4 vCPUs (AMD EPYC), summing to 21 s.", "Together these used 2.1 vCPU-hours."]}}